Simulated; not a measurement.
{"formula": "EuIrGe3", "space_group": "I4mm", "property": "the elastic constants, and the bulk, shear and Young's moduli", "method": {"name": "small strains, starting from the crystal as relaxed in LAK", "program": "VASP 6.6.1", "run_in": "LAK", "as_run": ["VASP strained the relaxed crystal, in LAK."], "in_general": "The cell is strained slightly along each independent direction, its atoms are relaxed, and the elastic constants are read from the stresses, in the ground state's own method and magnetic order. The moduli are Hill's means for a dense polycrystal at 0 K. They say how a perfect crystal gives at first, and nothing of when it yields or breaks. Our DFT code, VASP or ABINIT gives the forces and stresses, and our own scripts fit the constants to them. Outside our DFT code they also relax the atoms, and they correct VASP's stress for its cutoff."}, "notes": ["VASP strained the relaxed crystal, in LAK."], "values": {"bulk_modulus_in_GPa": null, "shear_modulus_in_GPa": null, "Young's_modulus_in_GPa": null}, "structure": {"cell": {"a": 4.468, "c": 10.178}, "sites": [["Eu", "2a", 0, 0, 0], ["Ir", "2a", 0, 0, 0.3455], ["Ge", "2a", 0, 0, 0.5815], ["Ge", "4b", 0, 0.5, 0.2416]], "relaxed_in": "LAK", "starting_structure": "a calculated one from the Materials Project"}, "notes_on_the_results": {"notes": ["Stiffness: no result. A strained cell's calculation didn't finish."]}, "run_times": {"this_calculation": ["The learned potential PET-OMat, finite-difference Hessian to precondition DFT's relaxation, 5 runs (10 atoms): 11 to 16 s each on 4 vCPUs (Intel Xeon), summing to 69 s.", "VASP, LAK relaxation in a fixed cell for the elastic constants, 2 runs (10 atoms, 11×11×11 k-mesh, spin-polarised): 2.9 h (5 steps) and 3.4 h (6 steps) on 32 vCPUs.", "VASP, LAK relaxation in a fixed cell for the elastic constants, unfinished (10 atoms, 11×11×11 k-mesh, spin-polarised): 5.0 h on 32 vCPUs (AMD EPYC).", "Together these used 361 vCPU-hours."]}}